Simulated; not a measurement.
{"series": "on α-cristobalite SiO₂(101) with 4.9 single silanols per nm²: first MCl₅ binds at O–H and loses Cl as HCl; and in this step AlHMe₂ monomer swaps H for the grafted group's Cl", "what_changes": "the central atom M", "about": "These values are gathered from the members' own records, and the series may have further members that aren't given here. A pair of members is compared in the methods that have both. The methods disagree on it if two put it in opposite orders, each by more than any stated margin, and it's otherwise too close to tell if one is within that margin. Signs are counted likewise. A percentage is null where the mean size is within the margin. Agreement between methods doesn't show that they're right.", "quantities": [{"quantity": "the barrier from the lowest earlier minimum on the surface to the saddle, in eV", "methods_and_checks": [{"for": ["Mo", "W"], "about": "Plane-wave PAW DFT on slabs in the DFT code, with no zero-point terms. A learned potential proposed the structures, r²SCAN+rVV10 converged them, and any other method is a single point on those. This sort of step hasn't been checked against measurements. Where 17 of our saddles' energies from the gas were set against experiments, mostly for small molecules on silicon and metals, r²SCAN+rVV10 was off by 0.38 eV on average (70% of their mean size), and too low in 16. On the same structures the error was 0.30 eV (55%) in rev-vdW-DF2, 0.28 eV (51%) in RPBE. RPBE has no dispersion term, so can put a state that dispersion binds, as it does a large adsorbed molecule, far too high. The methods' agreement is therefore also counted without it. A value “on a cluster” is a hybrid's on the slab, corrected to the named method on a cluster that is cut from it, and so isn't independent of that hybrid's."}, {"for": ["Ta"], "about": "Plane-wave PAW DFT on slabs in the DFT code, with no zero-point terms. A learned potential proposed the structures, r²SCAN+rVV10 converged them, and any other method is a single point on those. This sort of step hasn't been checked against measurements. Where 17 of our saddles' energies from the gas were set against experiments, mostly for small molecules on silicon and metals, r²SCAN+rVV10 was off by 0.38 eV on average (70% of their mean size), and too low in 16. On the same structures the error was 0.30 eV (55%) in rev-vdW-DF2, 0.28 eV (51%) in RPBE. RPBE has no dispersion term, so can put a state that dispersion binds, as it does a large adsorbed molecule, far too high. The methods' agreement is therefore also counted without it."}], "members": [{"member": "Mo", "note": "Its own record lists a doubt.", "r²SCAN+rVV10": 0.09, "CCSD(T) on a cluster": 0.07, "HSE06-D3(BJ)": 0.05, "rev-vdW-DF2": 0.1, "RPBE": 0.13, "ωB97M-V on a cluster": 0.03}, {"member": "Ta", "note": "Its own record lists a doubt. Its saddle is very loose, or another motion's.", "r²SCAN+rVV10": 0.59, "HSE06-D3(BJ)": 0.52, "rev-vdW-DF2": 0.53, "RPBE": 0.41, "ωB97M-V": 0.57}, {"member": "W", "r²SCAN+rVV10": 0.19, "HSE06-D3(BJ)": 0.12, "rev-vdW-DF2": 0.19, "RPBE": 0.26}], "agreement": {"margin": 0.03, "all methods but CCSD(T) on a cluster and RPBE and ωB97M-V on a cluster": {"on_each_member's_sign": {"agree": 3, "disagree": 0}, "on_each_pair's_order": {"agree": 3, "disagree": 0}}, "all methods": {"on_each_member's_sign": {"agree": 2, "disagree": 0, "too_close_to_tell": 1}, "on_each_pair's_order": {"agree": 3, "disagree": 0}}, "HSE06-D3(BJ) against r²SCAN+rVV10": {"on_each_member's_sign": {"agree": 3, "disagree": 0}, "on_each_pair's_order": {"agree": 3, "disagree": 0}, "mean_difference": -0.06, "mean_absolute_difference_as_percent_of_the_mean_size": 20.7, "mean_absolute_difference_in_changes_between_members_as_percent_of_their_mean_size": 6.0}, "rev-vdW-DF2 against r²SCAN+rVV10": {"on_each_member's_sign": {"agree": 3, "disagree": 0}, "on_each_pair's_order": {"agree": 3, "disagree": 0}, "mean_difference": -0.0167, "mean_absolute_difference_as_percent_of_the_mean_size": 8.0, "mean_absolute_difference_in_changes_between_members_as_percent_of_their_mean_size": 14.0}, "RPBE against r²SCAN+rVV10": {"on_each_member's_sign": {"agree": 3, "disagree": 0}, "on_each_pair's_order": {"agree": 3, "disagree": 0}, "mean_difference": -0.0233, "mean_absolute_difference_as_percent_of_the_mean_size": 33.3, "mean_absolute_difference_in_changes_between_members_as_percent_of_their_mean_size": 50.0}}}, {"quantity": "the largest rise on the whole way from the reactants to the products, any desorption included, in eV", "methods_and_checks": [{"for": ["Mo", "W"], "about": "Plane-wave PAW DFT on slabs in the DFT code, with no zero-point terms. A learned potential proposed the structures, r²SCAN+rVV10 converged them, and any other method is a single point on those. This sort of step hasn't been checked against measurements. Where 17 of our saddles' energies from the gas were set against experiments, mostly for small molecules on silicon and metals, r²SCAN+rVV10 was off by 0.38 eV on average (70% of their mean size), and too low in 16. On the same structures the error was 0.30 eV (55%) in rev-vdW-DF2, 0.28 eV (51%) in RPBE. RPBE has no dispersion term, so can put a state that dispersion binds, as it does a large adsorbed molecule, far too high. The methods' agreement is therefore also counted without it. A value “on a cluster” is a hybrid's on the slab, corrected to the named method on a cluster that is cut from it, and so isn't independent of that hybrid's."}, {"for": ["Ta"], "about": "Plane-wave PAW DFT on slabs in the DFT code, with no zero-point terms. A learned potential proposed the structures, r²SCAN+rVV10 converged them, and any other method is a single point on those. This sort of step hasn't been checked against measurements. Where 17 of our saddles' energies from the gas were set against experiments, mostly for small molecules on silicon and metals, r²SCAN+rVV10 was off by 0.38 eV on average (70% of their mean size), and too low in 16. On the same structures the error was 0.30 eV (55%) in rev-vdW-DF2, 0.28 eV (51%) in RPBE. RPBE has no dispersion term, so can put a state that dispersion binds, as it does a large adsorbed molecule, far too high. The methods' agreement is therefore also counted without it."}], "members": [{"member": "Mo", "note": "Its own record lists a doubt.", "r²SCAN+rVV10": 1.17, "CCSD(T) on a cluster": 1.18, "HSE06-D3(BJ)": 1.17, "rev-vdW-DF2": 1.0, "RPBE": 0.13, "ωB97M-V on a cluster": 1.14}, {"member": "Ta", "note": "Its own record lists a doubt.", "r²SCAN+rVV10": 1.28, "HSE06-D3(BJ)": 1.32, "rev-vdW-DF2": 1.17, "RPBE": 0.53, "ωB97M-V": 1.18}, {"member": "W", "r²SCAN+rVV10": 1.15, "HSE06-D3(BJ)": 1.15, "rev-vdW-DF2": 0.98, "RPBE": 0.26, "ωB97M-V on a cluster": 1.14}], "agreement": {"margin": 0.03, "all methods but CCSD(T) on a cluster and RPBE and ωB97M-V on a cluster": {"on_each_member's_sign": {"agree": 3, "disagree": 0}, "on_each_pair's_order": {"agree": 2, "disagree": 0, "too_close_to_tell": 1}}, "all methods": {"on_each_member's_sign": {"agree": 3, "disagree": 0}, "on_each_pair's_order": {"agree": 2, "disagree": 0, "too_close_to_tell": 1}}, "HSE06-D3(BJ) against r²SCAN+rVV10": {"on_each_member's_sign": {"agree": 3, "disagree": 0}, "on_each_pair's_order": {"agree": 2, "disagree": 0, "too_close_to_tell": 1}, "mean_difference": 0.0133, "mean_absolute_difference_as_percent_of_the_mean_size": 1.1, "mean_absolute_difference_in_changes_between_members_as_percent_of_their_mean_size": 30.8}, "rev-vdW-DF2 against r²SCAN+rVV10": {"on_each_member's_sign": {"agree": 3, "disagree": 0}, "on_each_pair's_order": {"agree": 2, "disagree": 0, "too_close_to_tell": 1}, "mean_difference": -0.15, "mean_absolute_difference_as_percent_of_the_mean_size": 12.5, "mean_absolute_difference_in_changes_between_members_as_percent_of_their_mean_size": 46.2}, "RPBE against r²SCAN+rVV10": {"on_each_member's_sign": {"agree": 3, "disagree": 0}, "on_each_pair's_order": {"agree": 2, "disagree": 0, "too_close_to_tell": 1}, "mean_difference": -0.893, "mean_absolute_difference_as_percent_of_the_mean_size": 74.4, "mean_absolute_difference_in_changes_between_members_as_percent_of_their_mean_size": 223.1}, "ωB97M-V on a cluster against r²SCAN+rVV10": {"on_each_member's_sign": {"agree": 2, "disagree": 0}, "on_each_pair's_order": {"agree": 0, "disagree": 0, "too_close_to_tell": 1}, "mean_difference": -0.02, "mean_absolute_difference_as_percent_of_the_mean_size": 1.7, "mean_absolute_difference_in_changes_between_members_as_percent_of_their_mean_size": null}}}, {"quantity": "the saddle's energy from the gas, in eV", "methods_and_checks": [{"for": ["Mo", "W"], "about": "Plane-wave PAW DFT on slabs in the DFT code, with no zero-point terms. A learned potential proposed the structures, r²SCAN+rVV10 converged them, and any other method is a single point on those. This sort of step hasn't been checked against measurements. Where 17 of our saddles' energies from the gas were set against experiments, mostly for small molecules on silicon and metals, r²SCAN+rVV10 was off by 0.38 eV on average (70% of their mean size), and too low in 16. On the same structures the error was 0.30 eV (55%) in rev-vdW-DF2, 0.28 eV (51%) in RPBE. RPBE has no dispersion term, so can put a state that dispersion binds, as it does a large adsorbed molecule, far too high. The methods' agreement is therefore also counted without it. A value “on a cluster” is a hybrid's on the slab, corrected to the named method on a cluster that is cut from it, and so isn't independent of that hybrid's."}, {"for": ["Ta"], "about": "Plane-wave PAW DFT on slabs in the DFT code, with no zero-point terms. A learned potential proposed the structures, r²SCAN+rVV10 converged them, and any other method is a single point on those. This sort of step hasn't been checked against measurements. Where 17 of our saddles' energies from the gas were set against experiments, mostly for small molecules on silicon and metals, r²SCAN+rVV10 was off by 0.38 eV on average (70% of their mean size), and too low in 16. On the same structures the error was 0.30 eV (55%) in rev-vdW-DF2, 0.28 eV (51%) in RPBE. RPBE has no dispersion term, so can put a state that dispersion binds, as it does a large adsorbed molecule, far too high. The methods' agreement is therefore also counted without it."}], "members": [{"member": "Mo", "note": "Its own record lists a doubt.", "r²SCAN+rVV10": -1.67, "CCSD(T) on a cluster": -1.76, "HSE06-D3(BJ)": -1.75, "rev-vdW-DF2": -1.45, "RPBE": -0.78, "ωB97M-V on a cluster": -1.77}, {"member": "Ta", "note": "Its own record lists a doubt. Its saddle is very loose, or another motion's.", "r²SCAN+rVV10": -0.8, "HSE06-D3(BJ)": -0.92, "rev-vdW-DF2": -0.71, "RPBE": -0.25, "ωB97M-V": -0.71}, {"member": "W", "r²SCAN+rVV10": -1.49, "HSE06-D3(BJ)": -1.67, "rev-vdW-DF2": -1.34, "RPBE": -1.04, "ωB97M-V on a cluster": -1.57}], "agreement": {"margin": 0.03, "all methods but CCSD(T) on a cluster and RPBE and ωB97M-V on a cluster": {"on_each_member's_sign": {"agree": 3, "disagree": 0}, "on_each_pair's_order": {"agree": 3, "disagree": 0}}, "all methods": {"on_each_member's_sign": {"agree": 3, "disagree": 0}, "on_each_pair's_order": {"agree": 2, "disagree": 1}}, "HSE06-D3(BJ) against r²SCAN+rVV10": {"on_each_member's_sign": {"agree": 3, "disagree": 0}, "on_each_pair's_order": {"agree": 3, "disagree": 0}, "mean_difference": -0.127, "mean_absolute_difference_as_percent_of_the_mean_size": 9.6, "mean_absolute_difference_in_changes_between_members_as_percent_of_their_mean_size": 11.5}, "rev-vdW-DF2 against r²SCAN+rVV10": {"on_each_member's_sign": {"agree": 3, "disagree": 0}, "on_each_pair's_order": {"agree": 3, "disagree": 0}, "mean_difference": 0.153, "mean_absolute_difference_as_percent_of_the_mean_size": 11.6, "mean_absolute_difference_in_changes_between_members_as_percent_of_their_mean_size": 14.9}, "RPBE against r²SCAN+rVV10": {"on_each_member's_sign": {"agree": 3, "disagree": 0}, "on_each_pair's_order": {"agree": 2, "disagree": 1}, "mean_difference": 0.63, "mean_absolute_difference_as_percent_of_the_mean_size": 47.7, "mean_absolute_difference_in_changes_between_members_as_percent_of_their_mean_size": 50.6}, "ωB97M-V on a cluster against r²SCAN+rVV10": {"on_each_member's_sign": {"agree": 2, "disagree": 0}, "on_each_pair's_order": {"agree": 1, "disagree": 0}, "mean_difference": -0.09, "mean_absolute_difference_as_percent_of_the_mean_size": 5.7, "mean_absolute_difference_in_changes_between_members_as_percent_of_their_mean_size": 11.1}}}, {"quantity": "the adsorption energy, in eV", "methods_and_checks": [{"for": ["Mo", "W"], "about": "Plane-wave PAW DFT on slabs in the DFT code, with no zero-point terms. A learned potential proposed the structures, r²SCAN+rVV10 converged them, and any other method is a single point on those. This sort of step hasn't been checked against measurements. Where 17 of our saddles' energies from the gas were set against experiments, mostly for small molecules on silicon and metals, r²SCAN+rVV10 was off by 0.38 eV on average (70% of their mean size), and too low in 16. On the same structures the error was 0.30 eV (55%) in rev-vdW-DF2, 0.28 eV (51%) in RPBE. RPBE has no dispersion term, so can put a state that dispersion binds, as it does a large adsorbed molecule, far too high. The methods' agreement is therefore also counted without it. A value “on a cluster” is a hybrid's on the slab, corrected to the named method on a cluster that is cut from it, and so isn't independent of that hybrid's."}, {"for": ["Ta"], "about": "Plane-wave PAW DFT on slabs in the DFT code, with no zero-point terms. A learned potential proposed the structures, r²SCAN+rVV10 converged them, and any other method is a single point on those. This sort of step hasn't been checked against measurements. Where 17 of our saddles' energies from the gas were set against experiments, mostly for small molecules on silicon and metals, r²SCAN+rVV10 was off by 0.38 eV on average (70% of their mean size), and too low in 16. On the same structures the error was 0.30 eV (55%) in rev-vdW-DF2, 0.28 eV (51%) in RPBE. RPBE has no dispersion term, so can put a state that dispersion binds, as it does a large adsorbed molecule, far too high. The methods' agreement is therefore also counted without it."}], "members": [{"member": "Mo", "note": "Its own record lists a doubt.", "r²SCAN+rVV10": -1.77, "CCSD(T) on a cluster": -1.83, "HSE06-D3(BJ)": -1.8, "rev-vdW-DF2": -1.55, "RPBE": -0.91, "ωB97M-V on a cluster": -1.79}, {"member": "Ta", "note": "Its own record lists a doubt. In its adsorbed state a bond of the surface's own has already changed.", "r²SCAN+rVV10": -1.5, "HSE06-D3(BJ)": -1.61, "rev-vdW-DF2": -1.32, "RPBE": -0.75, "ωB97M-V": -1.42}, {"member": "W", "note": "In its adsorbed state a bond of the surface's own has already changed.", "r²SCAN+rVV10": -1.69, "HSE06-D3(BJ)": -1.79, "rev-vdW-DF2": -1.54, "RPBE": -1.3}], "agreement": {"margin": 0.03, "all methods but CCSD(T) on a cluster and RPBE and ωB97M-V on a cluster": {"on_each_member's_sign": {"agree": 3, "disagree": 0}, "on_each_pair's_order": {"agree": 2, "disagree": 0, "too_close_to_tell": 1}}, "all methods": {"on_each_member's_sign": {"agree": 3, "disagree": 0}, "on_each_pair's_order": {"agree": 2, "disagree": 1}}, "HSE06-D3(BJ) against r²SCAN+rVV10": {"on_each_member's_sign": {"agree": 3, "disagree": 0}, "on_each_pair's_order": {"agree": 2, "disagree": 0, "too_close_to_tell": 1}, "mean_difference": -0.08, "mean_absolute_difference_as_percent_of_the_mean_size": 4.8, "mean_absolute_difference_in_changes_between_members_as_percent_of_their_mean_size": 29.6}, "rev-vdW-DF2 against r²SCAN+rVV10": {"on_each_member's_sign": {"agree": 3, "disagree": 0}, "on_each_pair's_order": {"agree": 2, "disagree": 0, "too_close_to_tell": 1}, "mean_difference": 0.183, "mean_absolute_difference_as_percent_of_the_mean_size": 11.1, "mean_absolute_difference_in_changes_between_members_as_percent_of_their_mean_size": 25.9}, "RPBE against r²SCAN+rVV10": {"on_each_member's_sign": {"agree": 3, "disagree": 0}, "on_each_pair's_order": {"agree": 2, "disagree": 1}, "mean_difference": 0.667, "mean_absolute_difference_as_percent_of_the_mean_size": 40.3, "mean_absolute_difference_in_changes_between_members_as_percent_of_their_mean_size": 174.1}}}, {"quantity": "the reaction energy, in eV", "methods_and_checks": [{"for": ["Mo", "W"], "about": "Plane-wave PAW DFT on slabs in the DFT code, with no zero-point terms. A learned potential proposed the structures, r²SCAN+rVV10 converged them, and any other method is a single point on those. This sort of step hasn't been checked against measurements. Where 17 of our saddles' energies from the gas were set against experiments, mostly for small molecules on silicon and metals, r²SCAN+rVV10 was off by 0.38 eV on average (70% of their mean size), and too low in 16. On the same structures the error was 0.30 eV (55%) in rev-vdW-DF2, 0.28 eV (51%) in RPBE. RPBE has no dispersion term, so can put a state that dispersion binds, as it does a large adsorbed molecule, far too high. The methods' agreement is therefore also counted without it. A value “on a cluster” is a hybrid's on the slab, corrected to the named method on a cluster that is cut from it, and so isn't independent of that hybrid's."}, {"for": ["Ta"], "about": "Plane-wave PAW DFT on slabs in the DFT code, with no zero-point terms. A learned potential proposed the structures, r²SCAN+rVV10 converged them, and any other method is a single point on those. This sort of step hasn't been checked against measurements. Where 17 of our saddles' energies from the gas were set against experiments, mostly for small molecules on silicon and metals, r²SCAN+rVV10 was off by 0.38 eV on average (70% of their mean size), and too low in 16. On the same structures the error was 0.30 eV (55%) in rev-vdW-DF2, 0.28 eV (51%) in RPBE. RPBE has no dispersion term, so can put a state that dispersion binds, as it does a large adsorbed molecule, far too high. The methods' agreement is therefore also counted without it."}], "members": [{"member": "Mo", "note": "Its own record lists a doubt.", "r²SCAN+rVV10": -0.8, "CCSD(T) on a cluster": -0.98, "HSE06-D3(BJ)": -0.91, "rev-vdW-DF2": -0.7, "RPBE": -0.94, "ωB97M-V on a cluster": -1.04}, {"member": "Ta", "note": "Its own record lists a doubt.", "r²SCAN+rVV10": -0.44, "HSE06-D3(BJ)": -0.52, "rev-vdW-DF2": -0.4, "RPBE": -0.72, "ωB97M-V": -0.5}, {"member": "W", "note": "In HSE06-D3(BJ) and RPBE another of its products lies lower.", "r²SCAN+rVV10": -0.72, "HSE06-D3(BJ)": -0.76, "rev-vdW-DF2": -0.63, "RPBE": -0.86}], "agreement": {"margin": 0.03, "all methods but CCSD(T) on a cluster and RPBE and ωB97M-V on a cluster": {"on_each_member's_sign": {"agree": 3, "disagree": 0}, "on_each_pair's_order": {"agree": 3, "disagree": 0}}, "all methods": {"on_each_member's_sign": {"agree": 3, "disagree": 0}, "on_each_pair's_order": {"agree": 3, "disagree": 0}}, "HSE06-D3(BJ) against r²SCAN+rVV10": {"on_each_member's_sign": {"agree": 3, "disagree": 0}, "on_each_pair's_order": {"agree": 3, "disagree": 0}, "mean_difference": -0.0767, "mean_absolute_difference_as_percent_of_the_mean_size": 11.7, "mean_absolute_difference_in_changes_between_members_as_percent_of_their_mean_size": 19.4}, "rev-vdW-DF2 against r²SCAN+rVV10": {"on_each_member's_sign": {"agree": 3, "disagree": 0}, "on_each_pair's_order": {"agree": 3, "disagree": 0}, "mean_difference": 0.0767, "mean_absolute_difference_as_percent_of_the_mean_size": 11.7, "mean_absolute_difference_in_changes_between_members_as_percent_of_their_mean_size": 16.7}, "RPBE against r²SCAN+rVV10": {"on_each_member's_sign": {"agree": 3, "disagree": 0}, "on_each_pair's_order": {"agree": 3, "disagree": 0}, "mean_difference": -0.187, "mean_absolute_difference_as_percent_of_the_mean_size": 28.6, "mean_absolute_difference_in_changes_between_members_as_percent_of_their_mean_size": 38.9}}}]}